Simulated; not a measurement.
{"material": "amorphous SiO₂/largely crystalline HfO₂ with an oxide layer of In, at 3.6×10¹⁴ cations/cm²", "family": "thinner and thicker dipole layers between amorphous silica and largely crystalline hafnia", "design": {"dopant": "In", "codopant": null, "share": 50, "cations": 4}, "added_cations_1e14_per_cm2": {"In": 3.63}, "method": "Learned potentials made this structure. NEP89 quenched the two films, and PET-MAD relaxed them, and then, with every mass set to 25 u, melted the middle of the stack at 5000 K, held it at 3200 K for 4.5 ps, cooled it to 1400 K in 9 ps and then to 100 K, and relaxed it. r²SCAN at 500 eV (PAW, Γ point, dipole correction) then relaxed it for up to 12 steps, towards 0.12 eV/Å. Atoms tagged 0 stayed where the potentials put them, and those tagged 2 moved as one body. The undoped stacks' and crystalline oxides' values were calculated beforehand in the DFT code, with the same PAW files. A threshold shift is the vacuum step of a blank, which is the same stack with a layer of HfO₂, less this stack's. The blank's layer has as many cations as this one. What HSE06 adds to the blank is taken from a blank with eight. No cell was tested for whether bonds still join the silica to the hafnia.", "check_against_measurements": "At this dose the method failed its check. With La, Al and Y, mean shifts from the blank were 0.165 V off, where predicting no shift gives 0.166, though the three came out in the measured order. From the stack with no layer, which wasn't the check's zero, they were 0.05 V off. The measured values were interpolated or scaled from other doses, and the other elements and quantities are unchecked at this one. No measured shift was compared for In.", "limits": "There is no silicon channel, gate metal or fixed charge, and the layer was put at the interface by hand. The potentials have no explicit long-range electrostatics. PET-MAD's energies favour large dipoles more than r²SCAN's do, so it probably exaggerates differences between layers. The slab's free faces can set its gap. The melt's height is fixed by an assumed volume for each oxide, which the added thickness mostly repeats.", "note": "This is one small glass. Its step scatters from glass to glass by 0.6 to 1.2 V, depending on the layer, so only the mean of many is a prediction. A state's shares are as the DFT code divides it among the atoms, and another division would give other shares.", "zero_of_the_shifts": "The blank only adds HfO₂ to HfO₂, which should shift nothing, yet its vacuum step lies 0.21 ± 0.05 V from that of the stack with no layer, for an unknown cause. So the zero of these shifts is unsure by about that much, and those from the blank were mostly more negative than the measured ones. This layer's mean shift is negative from the blank and positive from the stack with no layer, so the calculation doesn't show which way it moves a threshold.", "threshold_shift_of_all_cells_V": {"mean": -0.152, "standard_error": 0.062, "cells": 127, "mean_from_the_stack_with_no_layer": 0.06}, "r2SCAN": {"vacuum_step_hafnia_less_silica_eV": -1.659, "slab_gap_eV": 3.421, "highest_filled_state_shares": {"Si": 0.0, "O": 0.95, "Hf": 0.05, "In": 0.0}, "lowest_empty_state_shares": {"Si": 0.03, "O": 0.56, "Hf": 0.09, "In": 0.32}, "threshold_shift_V": -0.557, "largest_force_left_eV_per_angstrom": 0.115, "dopants": {"In": {"effective_coordination_number": 4.7, "oxygen_bond_angstrom": 2.125, "share_of_its_oxygens_on_Si": 0.35, "share_of_its_oxygens_on_Hf": 0.88}}, "Si_O_Si_bridges": 41, "oxygens_on_one_Si": 14, "O_O_bonds": 0}, "structure_from_the_learned_potentials": {"cell_angstrom": [10.5, 10.5, 28.0], "elements": "Si O Si Si Si O O Si O O Si O O O O O Si O Si O O O O Si O Si Si O O O O Si O O O Si Si Si O O O Si Si Si Si O Si O O O O O O Si O O Si O O O O O O O O O Si O O Si O O Hf Hf O O O O Hf O Hf O O O O O O O Hf O O O O Hf Hf O O O Hf Hf O O Hf Hf O O O Hf O O O O O O O Hf Hf O Hf O O O O O O O O Hf O Hf O Hf Hf O O Hf O Hf O Hf O Hf Hf O In O O In O In O In O O", "tags": "0001010000011000011101010110001101000011101101101010110000110100111010112122212111221112112122221221222122112211222122111122111212112112212211111111111111", "positions_angstrom": [[4.517, 4.554, 6.283], [3.075, 4.313, 6.977], [4.161, 9.939, 6.3], [7.364, 8.839, 12.883], [8.043, 7.101, 6.366], [4.14, 0.435, 10.335], [4.951, 3.144, 5.627], [3.866, 0.668, 8.781], [1.1, 3.578, 8.643], [8.564, 9.489, 8.732], [5.426, 1.963, 6.644], [9.837, 10.349, 11.151], [0.074, 0.328, 13.818], [9.339, 2.092, 8.372], [1.422, 2.11, 6.536], [8.844, 5.83, 5.77], [1.598, 0.598, 7.117], [5.82, 8.478, 13.325], [3.336, 0.651, 11.716], [7.618, 8.992, 11.263], [9.036, 8.365, 6.428], [4.526, 4.371, 11.051], [6.899, 2.22, 7.209], [7.802, 5.073, 16.989], [2.257, 0.732, 8.595], [5.481, 5.693, 11.209], [8.947, 9.228, 10.319], [7.51, 6.721, 7.864], [4.508, 1.939, 7.998], [8.569, 0.456, 6.475], [1.925, 7.299, 11.174], [0.314, 7.341, 11.514], [5.689, 4.797, 7.39], [4.475, 6.912, 11.589], [2.621, 10.382, 6.081], [6.006, 6.187, 8.162], [9.541, 4.578, 6.485], [8.461, 1.982, 6.99], [6.555, 5.375, 12.357], [6.003, 6.07, 9.75], [9.909, 7.897, 10.301], [9.264, 9.726, 7.264], [4.833, 3.149, 12.054], [3.056, 6.995, 12.282], [1.624, 3.633, 7.09], [1.86, 0.055, 11.839], [0.37, 10.124, 12.419], [5.227, 0.574, 5.829], [8.23, 7.58, 13.415], [0.638, 4.596, 6.226], [1.133, 3.626, 12.234], [5.017, 7.252, 7.442], [0.319, 8.481, 12.705], [4.484, 9.226, 13.778], [9.304, 4.631, 8.119], [4.519, 5.859, 5.292], [5.155, 7.275, 5.815], [0.322, 10.137, 7.309], [8.805, 3.827, 17.325], [4.326, 0.021, 12.828], [6.736, 7.377, 5.431], [2.588, 5.756, 13.207], [4.384, 8.617, 5.394], [4.37, 9.854, 7.94], [10.297, 5.891, 11.953], [9.677, 3.67, 10.536], [10.196, 4.253, 11.956], [8.979, 3.137, 5.968], [3.227, 8.146, 13.547], [10.008, 3.449, 9.004], [3.444, 2.266, 11.922], [9.034, 3.866, 13.021], [3.697, 2.89, 21.188], [5.468, 6.828, 18.499], [8.94, 1.479, 20.702], [3.699, 1.517, 22.662], [1.95, 4.007, 20.885], [2.873, 1.76, 14.548], [0.198, 2.893, 21.183], [1.843, 10.472, 17.08], [8.002, 0.424, 15.56], [1.373, 5.134, 17.801], [5.446, 1.479, 20.702], [3.695, 6.777, 22.633], [0.699, 3.227, 14.79], [6.428, 5.192, 17.784], [4.839, 2.754, 16.806], [1.952, 9.264, 20.874], [5.497, 1.659, 18.403], [6.336, 2.626, 12.035], [7.198, 4.338, 22.706], [9.022, 10.324, 18.417], [3.694, 4.335, 22.708], [0.201, 8.147, 21.154], [5.446, 5.485, 22.271], [8.946, 4.004, 20.891], [4.023, 0.25, 18.407], [3.704, 9.573, 22.692], [8.95, 0.223, 22.279], [1.956, 6.839, 18.578], [5.446, 4.005, 20.896], [0.2, 4.338, 22.7], [7.2, 8.144, 21.158], [3.319, 4.038, 17.364], [0.197, 6.777, 22.626], [5.443, 6.732, 20.68], [1.866, 2.642, 17.098], [8.953, 1.76, 18.421], [5.455, 9.262, 20.876], [1.95, 6.737, 20.675], [2.294, 7.757, 16.726], [9.535, 1.412, 16.355], [7.195, 1.519, 22.663], [0.202, 9.575, 22.692], [0.2, 1.518, 22.653], [3.693, 9.22, 17.134], [3.702, 8.145, 21.155], [7.195, 6.778, 22.634], [7.184, 3.814, 13.504], [3.776, 5.636, 18.454], [3.623, 8.102, 19.002], [7.185, 2.536, 19.074], [8.942, 6.734, 20.676], [7.204, 9.574, 22.697], [7.13, 8.001, 19.025], [0.252, 2.307, 19.047], [0.242, 7.92, 18.942], [1.949, 5.485, 22.264], [8.695, 8.822, 16.124], [7.195, 2.891, 21.189], [6.688, 0.672, 17.066], [2.395, 3.592, 13.754], [8.947, 5.485, 22.266], [7.673, 5.205, 15.313], [3.647, 2.721, 19.051], [5.453, 0.223, 22.28], [1.954, 1.481, 20.7], [8.899, 8.403, 18.194], [8.95, 9.262, 20.874], [1.953, 0.223, 22.278], [4.406, 9.91, 15.26], [2.087, 1.336, 18.572], [8.854, 7.008, 15.154], [5.185, 7.917, 16.914], [0.161, 4.205, 16.446], [4.67, 3.572, 13.656], [6.954, 2.107, 14.752], [1.026, 1.167, 15.454], [8.671, 6.462, 17.215], [2.15, 6.613, 15.067], [2.934, 4.728, 15.523], [4.896, 1.726, 14.962], [7.708, 10.15, 13.748], [0.128, 6.161, 15.219]]}, "structure_after_r2SCAN": {"cell_angstrom": [10.5, 10.5, 28.0], "elements": "Si O Si Si Si O O Si O O Si O O O O O Si O Si O O O O Si O Si Si O O O O Si O O O Si Si Si O O O Si Si Si Si O Si O O O O O O Si O O Si O O O O O O O O O Si O O Si O O Hf Hf O O O O Hf O Hf O O O O O O O Hf O O O O Hf Hf O O O Hf Hf O O Hf Hf O O O Hf O O O O O O O Hf Hf O Hf O O O O O O O O Hf O Hf O Hf Hf O O Hf O Hf O Hf O Hf Hf O In O O In O In O In O O", "tags": "0001010000011000011101010110001101000011101101101010110000110100111010112122212111221112112122221221222122112211222122111122111212112112212211111111111111", "positions_angstrom": [[4.517, 4.554, 6.283], [3.075, 4.313, 6.977], [4.161, 9.939, 6.3], [7.285, 8.851, 12.84], [8.043, 7.101, 6.366], [4.13, 0.421, 10.33], [4.951, 3.144, 5.627], [3.866, 0.668, 8.781], [1.1, 3.578, 8.643], [8.564, 9.489, 8.732], [5.426, 1.963, 6.644], [9.808, 10.316, 11.128], [0.031, 0.271, 13.781], [9.339, 2.092, 8.372], [1.422, 2.11, 6.536], [8.844, 5.83, 5.77], [1.598, 0.598, 7.117], [5.746, 8.464, 13.272], [3.292, 0.644, 11.687], [7.55, 9.019, 11.229], [9.036, 8.365, 6.428], [4.465, 4.361, 11.017], [6.899, 2.22, 7.209], [7.667, 5.039, 16.922], [2.257, 0.732, 8.595], [5.426, 5.675, 11.184], [8.897, 9.213, 10.308], [7.51, 6.721, 7.864], [4.508, 1.939, 7.998], [8.569, 0.456, 6.475], [1.855, 7.245, 11.106], [0.255, 7.304, 11.477], [5.689, 4.797, 7.39], [4.415, 6.896, 11.53], [2.621, 10.382, 6.081], [6.006, 6.187, 8.162], [9.541, 4.578, 6.485], [8.461, 1.982, 6.99], [6.478, 5.345, 12.35], [5.996, 6.052, 9.745], [9.821, 7.858, 10.29], [9.264, 9.726, 7.264], [4.765, 3.136, 12.017], [2.993, 6.976, 12.216], [1.624, 3.633, 7.09], [1.828, 0.024, 11.801], [0.343, 10.082, 12.382], [5.227, 0.574, 5.829], [8.16, 7.596, 13.364], [0.638, 4.596, 6.226], [1.082, 3.62, 12.208], [5.017, 7.252, 7.442], [0.293, 8.443, 12.666], [4.405, 9.206, 13.721], [9.304, 4.631, 8.119], [4.519, 5.859, 5.292], [5.155, 7.275, 5.815], [0.322, 10.137, 7.309], [8.671, 3.801, 17.276], [4.278, 0.029, 12.809], [6.736, 7.377, 5.431], [2.54, 5.736, 13.15], [4.384, 8.617, 5.394], [4.37, 9.854, 7.94], [10.231, 5.868, 11.948], [9.632, 3.652, 10.526], [10.136, 4.234, 11.946], [8.979, 3.137, 5.968], [3.149, 8.147, 13.453], [10.008, 3.449, 9.004], [3.374, 2.257, 11.882], [8.975, 3.835, 13.007], [3.562, 2.816, 21.12], [5.334, 6.777, 18.435], [8.805, 1.405, 20.635], [3.564, 1.444, 22.594], [1.814, 3.934, 20.818], [2.811, 1.745, 14.529], [0.063, 2.819, 21.115], [1.726, 10.424, 17.016], [7.9, 0.359, 15.557], [1.231, 5.101, 17.74], [5.31, 1.405, 20.634], [3.56, 6.704, 22.565], [0.626, 3.19, 14.737], [6.284, 5.153, 17.705], [4.731, 2.747, 16.757], [1.817, 9.19, 20.806], [5.359, 1.608, 18.328], [6.26, 2.591, 11.995], [7.062, 4.264, 22.639], [8.767, 10.295, 18.294], [3.559, 4.262, 22.64], [0.065, 8.074, 21.086], [5.31, 5.412, 22.204], [8.811, 3.931, 20.823], [3.886, 0.206, 18.348], [3.568, 9.5, 22.624], [8.815, 0.149, 22.212], [1.824, 6.796, 18.509], [5.31, 3.932, 20.828], [0.064, 4.264, 22.633], [7.065, 8.07, 21.09], [3.194, 4.002, 17.309], [0.061, 6.704, 22.558], [5.308, 6.659, 20.612], [1.748, 2.602, 17.051], [8.825, 1.736, 18.372], [5.319, 9.188, 20.809], [1.814, 6.664, 20.608], [2.172, 7.717, 16.662], [9.426, 1.39, 16.307], [7.059, 1.446, 22.596], [0.066, 9.501, 22.624], [0.064, 1.445, 22.585], [3.579, 9.172, 17.07], [3.566, 8.071, 21.088], [7.059, 6.704, 22.567], [7.118, 3.766, 13.469], [3.63, 5.597, 18.408], [3.494, 8.063, 18.934], [7.046, 2.475, 19.005], [8.806, 6.66, 20.609], [7.069, 9.501, 22.63], [6.987, 7.946, 18.962], [0.127, 2.247, 18.987], [0.111, 7.892, 18.878], [1.814, 5.412, 22.197], [8.587, 8.772, 16.074], [7.06, 2.818, 21.121], [6.465, 0.599, 16.955], [2.333, 3.569, 13.725], [8.812, 5.412, 22.199], [7.55, 5.164, 15.251], [3.509, 2.671, 18.986], [5.317, 0.15, 22.213], [1.818, 1.407, 20.633], [8.758, 8.357, 18.147], [8.814, 9.189, 20.807], [1.818, 0.15, 22.21], [4.298, 9.854, 15.211], [1.967, 1.284, 18.507], [8.735, 6.972, 15.095], [5.061, 7.851, 16.843], [0.033, 4.157, 16.383], [4.601, 3.555, 13.622], [6.888, 2.09, 14.731], [0.942, 1.145, 15.408], [8.523, 6.43, 17.156], [2.017, 6.599, 14.987], [2.811, 4.72, 15.48], [4.835, 1.687, 14.928], [7.61, 10.153, 13.721], [0.003, 6.129, 15.152]]}, "run_times": ["melt and quench of 2 cells with the learned potential PET-MAD, 64 runs (154 atoms): 1,990 to 5,156 s each on 4 vCPUs (AMD EPYC, Intel Xeon).", "r²SCAN relaxation, 127 runs (154 atoms): 94 to 569 s each on 16 vCPUs (AMD EPYC, Intel Xeon).", "HSE06 single point, 4 runs (154 atoms): 332 to 412 s each on 16 vCPUs (AMD EPYC)."]}